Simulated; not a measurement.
{"material": "A free film of polar orthorhombic (Pca2₁) Hf0.5Zr0.5O2 with (010) faces, 4 layers of cations thick, at its crystal's own lattice, with 2 × (H2O taken up) on each face of the cell", "series": ["A free film of polar orthorhombic (Pca2₁) Hf0.5Zr0.5O2 with (010) faces, 4 layers of cations thick, at its crystal's own lattice, with both faces ended alike. What changes is the ending.", "A free film of polar orthorhombic (Pca2₁) Hf0.5Zr0.5O2 with (010) faces, at its crystal's own lattice, with 2 × (H2O taken up) on each face of the cell. What changes is the thickness.", "A free film of a compound in the phase polar orthorhombic (Pca2₁) with (010) faces, 4 layers of cations thick, at its crystal's own lattice, with 2 × (H2O taken up) on each face of the cell. What changes is the compound.", "A free film of Hf0.5Zr0.5O2 with faces that come from the fluorite cube's {100}, 4 layers of cations thick, at its crystal's own lattice, with 2 × (H2O taken up) on each face of the cell. What changes is the phase and its face."], "method": "Plane-wave PAW DFT in VASP 6.6.1, with static nuclei and a 600 eV cutoff, on a neutral periodic film of Zr4Hf4O20H8 with 14 Å of vacuum and a dipole correction. It was cut from the crystal's r²SCAN+rVV10 structure (indexed on a cell of 5.248, 5.039 and 5.061 Å at 90.0°, 90.2° and 90.0°), with a face of 5.061 × 5.248 Å at 90.2°. Hf and Zr fill alternate planes, which cross the film. Energies are on a 2×2 k-mesh that is shifted off Γ. Levels are on a 2×2 one with Γ, which can miss a band's edge, and so are HSE06's energies, as differences from r²SCAN+rVV10's. One-shot HSE06 is HSE06's energy and levels on r²SCAN+rVV10's orbitals, without self-consistency. There is no vibrational energy, substrate or electrode. The learned potential PET-MAD, with an electrostatic term of ours, relaxed 543 arrangements of a face on 1 cut of the crystal, with the inside held, and then 48 whole films. It also relaxed 11 starts made from the forms that like films take at another thickness or strain, in a smaller cell or in a like compound, or from its own with Hf and Zr exchanged. This film comes from such a start. With steps from PET-MAD, r²SCAN+rVV10 relaxed 9 structures, and this is the lowest that keeps the phase. The others ended +0.05, +0.06, +0.12, +0.16, +0.20, +0.20, +0.26 and +0.27 eV from it. No larger cell was searched, and no other phase unless this film or a like one fell into it. Every atom was free, with no symmetry. The other functionals' values are single points on that structure and on its crystal's. By our own marks, a film keeps its phase if at most a twentieth of its middle layers' bonds break, as few are new, and as vectors they lie within 0.35 Å of the crystal's on average. A bond that moves by over 1.2 Å counts as broken.", "known_errors": ["r²SCAN+rVV10's adsorption energies of water, with no vibrations, against 10 heats measured on oxides' powders: 39% off on average (our mark is 25%), and 10 are too large in size; the changes between them are 59% off (mark 50%), and 26 of 33 go the right way. This missed our marks.", "r²SCAN+rVV10's adsorption energies of water and ammonia, with no vibrations, against 6 from thermal desorption off single faces of TiO2 and MgO: 24% off on average (our mark is 25%), and 5 are too large in size; the changes between them are 40% off (mark 50%), and 6 of 6 go the right way. This met our marks.", "r²SCAN+rVV10's surface energies with water, against 7 measured on powders: 62% off on average (our mark is 25%), and 0 are too large in size; the changes between them are 92% off (mark 50%), and 13 of 17 go the right way. This missed our marks.", "The crystals' ionisation energies in HSE06, one-shot or self-consistent, against 9 from photoemission on oxides and GaN: 7% off on average (our mark is 10%), and 3 are too large in size; the changes between them are 71% off (mark 50%), and 24 of 27 go the right way. This missed our marks.", "A search with twice the effort, from another seed, found a lower form, by over 0.02 J/m², in 3 of 34 films with an ending or moved ions that keep their phase. The largest gain was 0.09 J/m², or 8% of their mean surface energy.", "The records give the forms so found, but a film with no such start may have missed as much.", "With hydrogen on the faces, the levels depend on which of several nearly tied arrangements is lowest. In 33 of our first 94 watered films with several forms, those within 0.1 eV of each other differed by over 0.5 eV in the vacuum's step, and by up to 1.9 eV, or 30% of an ionisation energy.", "In PBEsol, Quantum ESPRESSO's energies for each area differ from VASP's by 1.1% on average, in 82 of our bare films.", "On average over the 306 of our bare Hf0.5Zr0.5O2 films that had both, one-shot HSE06 differs from self-consistent HSE06 by 0.2% in the energy for each area, +0.05 eV (+0.6%) in the ionisation energy and +0.13 eV (+2.4%) in the gap."], "doubts": ["Some of these results are doubtful; see the notes after them."], "thickness_at_the_crystal's_density_nm": 1.01, "r²SCAN+rVV10_phase": "Of the 44 bonds that its middle has as cut, it has broken 0, and it has made 0 new. As vectors they lie 0.08 Å from the crystal's. The coordination there is 6.8. So it keeps its phase.", "energies": {"about": "The film's energy over that of its crystal and the gases, for the area of its two faces, so it's their mean. The cell takes up 4 H2O, as free molecules at 0 K.", "surface_energy_J_per_m2": {"r²SCAN+rVV10": -0.136, "r²SCAN": -0.176, "PBEsol": -0.189, "LDA": -0.477, "one-shot HSE06": -0.064, "HSE06": -0.068}, "the_compound's_usual_phase": "monoclinic (P2₁/c)", "the_film's_energy_over_that_phase's_crystal_and_the_gases_meV_per_cation": {"r²SCAN+rVV10": -17.8, "r²SCAN": -18.2, "PBEsol": -23.0, "LDA": -154.3, "one-shot HSE06": 39.6, "HSE06": 38.2}, "its_own_crystal's_part_of_that_meV_per_cation": {"r²SCAN+rVV10": 38.7, "r²SCAN": 54.6, "PBEsol": 55.2, "LDA": 43.3, "one-shot HSE06": 66.1, "HSE06": 66.5}, "coverage": "7.53 × (H2O taken up) per nm²", "energy_of_the_change_from_the_bare_film_eV": {"for": "each (H2O taken up)", "r²SCAN+rVV10": -1.922, "r²SCAN": -1.757, "PBEsol": -1.639, "LDA": -2.059, "one-shot HSE06": -1.557, "HSE06": -1.557, "methods_agree_on_the_sign": "yes"}}, "r²SCAN+rVV10_stress": {"about": "The film's stress beyond its crystal's, as the mean of its two faces. It's positive where a face would shrink, and x is along the cell's first axis.", "surface_stress_N_per_m": {"xx": -1.18, "yy": -1.64, "xy": -0.13}}, "r²SCAN+rVV10_polarisation": {"cations'_mean_shift_against_the_anions_along_x_y_and_the_normal_A": {"in_the_crystal": [-0.288, 0.015, 0.0], "in_the_film's_middle": [-0.305, 0.014, 0.0]}, "about_that_shift": "The film's is the crystal's, plus the mean change in each middle cation's offset from the centre of the 8 anions that are its nearest in the unstrained crystal.", "that_shift_in_the_middle_along_the_crystal's_as_percent_of_it": 106}, "levels_eV": {"the_top's_vacuum_over_the_bottom's": {"r²SCAN+rVV10": 0.0, "r²SCAN": 0.0, "PBEsol": 0.0, "LDA": 0.0, "HSE06": 0.0}, "about_the_edges": "Against the vacuum beside each face. The film's own edges are its last filled and first empty levels, wherever in the film they lie. The crystal's edges are those of the bulk, placed by the mean potential at the middle layers' cations, so they leave out surface states and confinement.", "the_film's_own_edges": {"r²SCAN+rVV10": {"top": {"ionisation_energy": 7.23, "electron_affinity": 2.63}, "bottom": {"ionisation_energy": 7.23, "electron_affinity": 2.63}, "gap": 4.6}, "one-shot HSE06": {"top": {"ionisation_energy": 8.08, "electron_affinity": 2.16}, "bottom": {"ionisation_energy": 8.08, "electron_affinity": 2.16}, "gap": 5.93}, "HSE06": {"top": {"ionisation_energy": 8.07, "electron_affinity": 2.28}, "bottom": {"ionisation_energy": 8.07, "electron_affinity": 2.28}, "gap": 5.79}}, "the_crystal's_edges": {"r²SCAN+rVV10": {"top": {"ionisation_energy": 7.22, "electron_affinity": 2.65}, "bottom": {"ionisation_energy": 7.22, "electron_affinity": 2.65}, "gap": 4.57}, "one-shot HSE06": {"top": {"ionisation_energy": 7.97, "electron_affinity": 2.18}, "bottom": {"ionisation_energy": 7.97, "electron_affinity": 2.18}, "gap": 5.8}, "HSE06": {"top": {"ionisation_energy": 8.01, "electron_affinity": 2.3}, "bottom": {"ionisation_energy": 8.01, "electron_affinity": 2.3}, "gap": 5.71}}, "change_in_the_crystal's_ionisation_energy_from_the_bare_film_as_the_faces'_mean": {"r²SCAN+rVV10": -0.49, "one-shot HSE06": -0.49, "HSE06": -0.46, "methods_agree_on_the_sign": "yes"}}, "r²SCAN+rVV10_structure": {"about": "Coordinations are Hoppe's effective ones, with their weighted bond lengths. An anion's charge is Bader's, with its hydrogens'. A face's anions are those down to 1.2 Å under its outer layer of cations.", "space_group_within_0.05_A": "Pc", "its_cut_leaves_two_like_faces": true, "the_crystal": {"coordination": 6.8, "bond_A": 2.139, "bader_charge_e": 2.67, "anions": ["4 O on 3 cations at 2.11 Å, -1.33 e", "4 O on 4 cations at 2.18 Å, -1.34 e"]}, "layers_of_cations_from_the_top": {"coordination": [6.7, 6.8, 6.8, 6.7], "bond_A": [2.129, 2.142, 2.142, 2.129], "bader_charge_e": [2.68, 2.67, 2.67, 2.68]}, "spacings_between_them_A": [2.31, 2.694, 2.31], "their_changes_from_the_crystal's_percent": [-1.4, 0.0, -1.4], "each_face's_anions_and_any_foreign_ones_inside": {"top": ["2 O on 4 cations at 2.17 Å, -1.34 e", "2 OH on 1 cation at 2.00 Å, -0.66 e", "2 OH on 2 cations at 2.16 Å, -0.68 e"], "bottom": ["2 O on 4 cations at 2.17 Å, -1.34 e", "2 OH on 1 cation at 2.00 Å, -0.66 e", "2 OH on 2 cations at 2.16 Å, -0.68 e"]}, "cell_A": [[5.061, 0.0, 0.0], [-0.019, 5.248, 0.0], [0.0, 0.0, 25.5]], "fractional_positions": {"H": "0.9637 0.1966 0.7245; 0.4562 0.3081 0.7242; 0.3273 0.9102 0.7144; 0.8276 0.5801 0.7131; 0.8275 0.0800 0.2869; 0.3273 0.4100 0.2856; 0.4560 0.8080 0.2758; 0.9636 0.6965 0.2755", "O": "0.7909 0.1253 0.7155; 0.2868 0.3803 0.7141; 0.3539 0.8810 0.6776; 0.8562 0.6206 0.6767; 0.4965 0.2690 0.6071; 0.9996 0.2407 0.6068; 0.9950 0.7623 0.5897; 0.4916 0.7478 0.5896; 0.6221 0.1259 0.5163; 0.1248 0.3743 0.5152; 0.1248 0.8743 0.4848; 0.6221 0.6258 0.4837; 0.4915 0.2477 0.4104; 0.9950 0.2623 0.4103; 0.9996 0.7406 0.3932; 0.4964 0.7690 0.3929; 0.8561 0.1205 0.3233; 0.3539 0.3810 0.3224; 0.2867 0.8802 0.2859; 0.7908 0.6252 0.2845", "Zr": "0.7419 0.9779 0.6439; 0.7490 0.4741 0.5527; 0.7489 0.9740 0.4473; 0.7419 0.4778 0.3561", "Hf": "0.2398 0.5320 0.6429; 0.2497 0.0363 0.5530; 0.2497 0.5363 0.4470; 0.2397 0.0319 0.3571"}}, "notes_on_the_results": {"doubts": ["The bare film that its change counts from is only metastable, 0.34 J/m² over one that has left the phase, in r²SCAN+rVV10."]}, "run_times": ["a crystal's r²SCAN+rVV10 relaxation in VASP, with steps from PET-MAD, 2 runs (12 atoms): 255 to 281 s each on 16 vCPUs (AMD EPYC, Intel Xeon).", "a search of the faces with the learned potential PET-MAD, 5 runs (24 to 36 atoms): 116 to 436 s each on 16 vCPUs (AMD EPYC, Intel Xeon).", "a film's r²SCAN+rVV10 relaxation in VASP, with steps from PET-MAD, 12 runs (24 to 36 atoms): 222 to 457 s each on 16 vCPUs (AMD EPYC, Intel Xeon).", "relaxations with the learned potential PET-MAD, 9 runs (24 to 36 atoms): 18 to 68 s each on 8 vCPUs (AMD EPYC, Intel Xeon).", "a film's single points in VASP, in r²SCAN+rVV10, r²SCAN, PBEsol and the LDA, with Bader's charges by critic2, 2 runs (24 to 36 atoms): 233 to 591 s each on 16 vCPUs (AMD EPYC).", "a film's one-shot HSE06 single point in VASP, after one in r²SCAN+rVV10, 2 runs (24 to 36 atoms): 185 to 203 s each on 16 vCPUs (AMD EPYC, Intel Xeon).", "a film's HSE06 single point in VASP, after one in r²SCAN+rVV10, 2 runs (24 to 36 atoms): 1,160 to 1,551 s each on 16 vCPUs (AMD EPYC, Intel Xeon).", "a crystal's single points in VASP, in r²SCAN+rVV10, r²SCAN, PBEsol and the LDA, with Bader's charges by critic2 (12 atoms): 218 s on 8 vCPUs (AMD EPYC).", "a crystal's one-shot HSE06 single point in VASP, after one in r²SCAN+rVV10, 3 runs (12 atoms): 122 to 210 s each on 8 vCPUs (AMD EPYC).", "a crystal's HSE06 single point in VASP, after one in r²SCAN+rVV10 (12 atoms): 890 s on 16 vCPUs (AMD EPYC).", "a crystal's single points in VASP, in r²SCAN+rVV10, r²SCAN, PBEsol and the LDA, with Bader's charges by critic2, 2 runs (12 atoms): 169 to 322 s each on 16 vCPUs (AMD EPYC).", "a crystal's HSE06 single point in VASP, after one in r²SCAN+rVV10, 2 runs (12 atoms): 929 to 1,161 s each on 32 vCPUs (AMD EPYC).", "a molecule's r²SCAN+rVV10 relaxation in VASP, and its single points in the other functionals (3 atoms): 457 s on 16 vCPUs (AMD EPYC)."]}